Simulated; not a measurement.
{"fragment": "ZnCl", "formula": "ZnCl", "face": "Ni(111)", "about": "Part of a network of reactions for the thermal atomic layer deposition of Ni on itself. The slab was cut from the crystal at rev-vdW-DF2's lattice (a = 3.497 Å), and is 6.1 Å thick, with its lowest 50% of atoms held. It's a magnet in rev-vdW-DF2, with up to 0.7 μB on an atom, and the learned potentials that proposed its structures take no spin. In rev-vdW-DF2's tests of this slab with Cl, CO and an adatom, a finer k-mesh than the energies' moved an energy of adsorption by up to 0.01 eV (0.8%), a wider cell (where the site was the same) by 0.007 eV (0.4%), and more held layers by 0.01 eV (0.6%), where the percentages are of those energies' mean size. r²SCAN+rVV10 makes the clean slab a stronger magnet than rev-vdW-DF2 does (0.81 μB an atom against 0.65), and can stand apart on it: counted from CH₄ and H₂, it puts a C atom 0.48 eV higher, against at most 0.13 on the pure metals without spin.", "method": "Plane-wave PAW DFT. rev-vdW-DF2 made the structures and vibrations, from starts that learned potentials proposed, and r²SCAN+rVV10, optB88-vdW and RPBE are single points on those structures. optB88-vdW is close kin to rev-vdW-DF2, so their agreement shows little, and RPBE has no dispersion, so it binds large fragments too weakly. A star marks what is adsorbed. Each fragment is alone in its cell on a clean face, where a film that grows is crowded and rough. Energies are electronic, with no zero-point energy unless they say so. The slab is Ni64, with its lowest 32 atoms held, in a cell of 0.85 nm² by 22.5 Å, with a dipole correction. Its k-mesh is 2×2 shifted for structures and 3×3 shifted for energies, which are extrapolated from a Gaussian smearing of 0.2 eV. Each energy had a search for lower electronic states. rev-vdW-DF2's also tested for a magnet, and the other methods have spin only where it found one. Free molecules and solids were relaxed in rev-vdW-DF2 too, in cells and meshes of their own, and each method has one cutoff for them and the slab. Atoms count as bonded within 1.22 times the sum of their covalent radii plus 0.1 Å, and hollows of different stacking aren't told apart. Wavenumbers are with the slab held still, so by the reduced mass the stretch of a bond to one of its atoms is too low, by up to about half where that atom is much the lighter.", "search": "The learned potential PET-MAD relaxed 40 starts, which were made by docking it at random sites. It then tried 16 changes to the lowest. Another learned potential relaxed 48 more starts. DFT relaxed 3 of the proposed structures.", "known_errors": ["Against 9 binding energies of H, O and small molecules on Ru, Rh and Ir, derived from measurements, the mean absolute error was 0.33 eV (29% of the mean size) in rev-vdW-DF2, 0.49 (43%) in r²SCAN+rVV10, 0.33 (29%) in optB88-vdW and 0.29 (25%) in RPBE. In rev-vdW-DF2, all of them were too strong. RPBE's error is mostly that of NH₃ and two alkanes, which it binds too weakly or not at all. In rev-vdW-DF2, 7 differences between them of over 0.2 eV (0.61 on average) were 25% off, and 100% had the right sign. So rev-vdW-DF2 missed our pass mark (0.2 eV and 25%, with differences under 50% off and 85% right in sign). Trends between faces are barely tested. No measured case had a halogen, a precursor or a large ligand, or was on Mo or a compound.", "In all 26 whole reactions that were checked against tabulated enthalpies (of metal halides, carbonyls and RuO₄), all four methods put the way from the gaseous precursor to the film too far uphill, by a mean 1.6 to 1.9 eV a molecule (47% to 57% of the mean size). Their spread doesn't show this error, and how it's shared among the steps is unknown.", "A random 75 early fragments were searched again, about three times as hard and from another seed. In rev-vdW-DF2 that found a state over 0.1 eV lower (3% of a mean formation energy) in 6 of them, by at most 0.8 eV. The larger ones among them had had about 50 to 65 starts on PET-MAD, where later ones have 112."], "first_starts_that_became_something_else_on_PET-MAD": {"Zn* + Cl*": 19}, "formation_energy_eV": {"reaction": "Zn(solid) + HCl(g) → ZnCl* + 0.5 H2(g)", "rev-vdW-DF2": -1.57, "r²SCAN+rVV10": -1.59, "optB88-vdW": -1.64, "RPBE": -1.43, "range": "0.21 eV, 13% of their mean size (0.07 eV without RPBE)", "signs": "agree"}, "in_rev-vdW-DF2": {"bonded": "Zn to 3 Ni", "bonds_to_the_slab_Å": {"Zn1–Ni(s)": [2.46, 2.46, 2.46]}, "own_bonds_Å": {"Zn1–Cl2": 2.11}, "bader_charge_e": 0.06, "bader_charges_e": {"Zn1": 0.59, "Cl2": -0.53}, "work_function_eV": {"clean": 5.33, "with_it": 6.27}, "d_band_centre_of_the_bonded_atoms_when_clean_eV": -1.46, "moment_of_the_cell_μB": {"clean": 41.45, "with_it": 41.01}, "largest_move_of_a_slab_atom_Å": 0.01, "wavenumbers_cm-1": "32 33 60 61 136 408", "poses_and_their_eV_above_it_on_the_structures_mesh": [["Zn to 3 Ni", 0.0], ["Zn to 3 Ni; Cl to 1 Ni", 0.13]], "structure_Å": "Zn1 0.00 0.00 2.00; Cl2 0.02 -0.02 4.11; Ni(s) 0.00 -1.44 0.00; Ni(s) -1.25 0.72 0.00; Ni(s) 1.24 0.72 0.00"}, "run_times": ["a search for a fragment's poses with the learned potential PET-MAD (66 atoms): 125 s on 16 vCPUs (AMD EPYC).", "relaxations with a learned potential, and not DFT (66 atoms): 4 s on one shared H100.", "rev-vdW-DF2 relaxation of a slab, 4 runs (64 to 66 atoms): 78 to 202 s each on 16 vCPUs (AMD EPYC, Intel Xeon).", "rev-vdW-DF2 single point on a slab, with a search for lower electronic states, 3 runs (64 to 66 atoms): 145 to 266 s each on 16 vCPUs (AMD EPYC, Intel Xeon).", "r²SCAN+rVV10 single point on a slab, with a search for lower electronic states, 2 runs (64 to 66 atoms): 550 to 571 s each on 16 vCPUs (Intel Xeon).", "optB88-vdW single point on a slab, with a search for lower electronic states, 2 runs (64 to 66 atoms): 158 to 365 s each on 16 vCPUs (AMD EPYC, Intel Xeon).", "RPBE single point on a slab, with a search for lower electronic states, 2 runs (64 to 66 atoms): 316 to 583 s each on 16 vCPUs (Intel Xeon).", "rev-vdW-DF2 force constants of an adsorbate by finite differences in the DFT code (66 atoms): 291 s on 16 vCPUs (Intel Xeon)."]}